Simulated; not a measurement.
{"formula": "Au2Zn5", "space_group": "C2/c", "property": "relaxed structure and formation energy", "method": {"name": "r²SCAN", "program": "our DFT code", "known_error": "On alloys and other crystals with few anions or none in our tests, it missed measured formation enthalpies by 0.05 eV per atom and volumes by 1.5% on average. Its competing phases and elements may have used any of our builds. Put on one zero, their energies agreed within 0.13 meV per atom in nine of ten, but about one magnetic run in fifty ended in another state."}, "notes": ["A learned potential took the relaxation's first steps, and DFT finished it. No distortion of lower symmetry was looked for, except any that an order of spins or orbitals brings, so the crystal may be unstable against one.", "The values with spin–orbit coupling rest on a further run, with no atom moved. All the others leave it out. In our tests on six compounds, our DFT code and VASP differed by 0.01 eV per atom on average in the coupling's effect on the formation energy.", "The hull is built from a list of measured and predicted phases of these elements, in the same method. Most of those were relaxed by a learned potential and then loosely by DFT, which in a few left the potential's cell as it was.", "In our tests the cohesive energies of 22 transition metals missed by 0.4 eV per atom on average, and a compound carries its elements' errors in proportion.", "The states at the Fermi level are averaged over about 0.1 eV.", "A label such as Zn1 counts that element's sites, in the structure's order.", "The formation energy is relative to fcc Au and hcp Zn.", "Our list of phases has no other structure of this formula, so none was compared."], "structure": {"cell": {"a": 14.192, "b": 4.566, "c": 7.177, "beta": 102.51}, "sites": [["Au", "8f", 0.1231, 0.1837, 0.1007], ["Zn", "4e", 0, 0.825, 0.25], ["Zn", "8f", 0.0716, 0.3211, 0.4279], ["Zn", "8f", 0.1931, 0.3053, 0.7849]], "relaxed_in": "r²SCAN", "before_relaxation": {"source": "a calculated one from the Alexandria database", "space_group": "C2/c", "cell": {"a": 14.129, "b": 4.705, "c": 7.246, "beta": 101.1}, "sites": [["Au", "8f", 0.1233, 0.1761, 0.0925], ["Zn", "4e", 0, 0.8314, 0.25], ["Zn", "8f", 0.072, 0.3288, 0.4239], ["Zn", "8f", 0.193, 0.3128, 0.769]]}}, "values": {"formation_energy_eV_per_atom": -0.162, "energy_above_hull_meV_per_atom": 26, "cohesive_energy_eV_per_atom": 2.19, "band_gap_eV": 0.0, "states_at_fermi_level_per_eV_per_atom": 0.29, "unenhanced_sommerfeld_coefficient_mJ_per_K2_per_mol_of_atoms": 0.69, "density_g_per_cm3": 10.55, "volume_Å3_per_atom": 16.21, "magnetic_order": "none", "formation_energy_with_spin_orbit_eV_per_atom": -0.175, "band_gap_with_spin_orbit_eV": 0.0, "states_at_fermi_level_with_spin_orbit_per_eV_per_atom": 0.29, "dimensions_of_bonding": 3, "is_polar": false, "nearest_neighbours_Å": {"Au–Zn": 2.56, "Zn–Zn": 2.69}, "neighbours": {"Au": "10 Zn at 2.56 to 2.80 Å", "Zn1": "8 Zn at 2.69 to 2.80 Å and 4 Au (2 at 2.74 and 2 at 2.77 Å) [anticuboctahedron]", "Zn2": "4 Au at 2.61 to 2.80 Å and 7 Zn at 2.69 to 2.96 Å", "Zn3": "4 Au at 2.56 to 2.76 Å and 6 Zn at 2.76 to 3.20 Å"}, "shortest_distances_of_other_pairs_Å": {"Au–Au": 3.86}, "lowest_mixture_of_other_formulas": [{"formula": "AuZn3", "space_group": "Pm-3n", "share_of_atoms": 0.762, "formation_energy_eV_per_atom": -0.18, "structure_is_from": "the Materials Project"}, {"formula": "Au2Zn3", "space_group": "Cmcm", "share_of_atoms": 0.238, "formation_energy_eV_per_atom": -0.211, "structure_is_from": "Alexandria"}], "energy_above_that_mixture_meV_per_atom": 26}, "notes_on_the_results": {"notes": ["The relaxed crystal is itself among the listed phases, one from Alexandria.", "No lower state came from starting with parallel spins."]}, "run_times": {"relaxation_and_ground_state": ["The learned potential PET-MAD, first guess at the structure, which DFT may not use (14 atoms): 17 s on 4 vCPUs (AMD EPYC).", "Our DFT code, r²SCAN single point, 2 runs (14 atoms): 18 s (144 k-points, light settings) and 21 s (50 k-points, spin-polarised) on 4 vCPUs (AMD EPYC).", "Our DFT code, r²SCAN single point, 3 runs (14 atoms): from 14 s to 14 s (both of those: 144 k-points, spin-polarised, light settings) on 16 vCPUs (AMD EPYC), summing to 42 s.", "Our DFT code, r²SCAN relaxation, 2 runs (14 atoms): 22 s (160 k-points, 9 steps) and 34 s (432 k-points, 6 steps) on 16 vCPUs (AMD EPYC).", "Our DFT code, r²SCAN single point with band energies (14 atoms, 225 k-points, bands at 282 k-points): 36 s on 16 vCPUs (AMD EPYC).", "Our DFT code, r²SCAN single point with density of states (14 atoms, 80 k-points, 640-point k-mesh for the density of states): 18 s on 16 vCPUs (AMD EPYC).", "Our DFT code, r²SCAN+SOC single point with density of states (14 atoms, 80 k-points, 640-point k-mesh for the density of states): 49 s on 16 vCPUs (AMD EPYC).", "Together these used 57 vCPU-minutes."]}}